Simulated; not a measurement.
{"formula": "YOF", "space_group": "R-3m", "property": "a dopant's or impurity's charge states, levels and formation energy", "of": {"defect": "As on O's site"}, "series": ["Guests on O's site in YOF (R-3m)", "As on O's site in different crystals"], "results": {"r²SCAN": {"method": {"name": "r²SCAN supercell at one k-point, searched from several starting structures in PBEsol, corrected for its size, and set against HSE06's band edges, with the energies of the states that are stable or nearly so from a larger supercell of 132 atoms", "program": "VASP 6.6.1 for the supercells and the alignment of the band edges, and our DFT code for the host's permittivities, gap in HSE06 and competing phases, with our own scripts for the search, the relaxations and the size correction", "known_error": "As it's run here, 23 levels of single acceptors were 0.20 eV from measured ones on average, or 48% of their mean depth, and mostly too deep. It gave no value for 1 more, which may be the harder ones. The tests of the method as it's run here weren't blind: the calculation, and our rules for which values count, were refined after results on those cases had been seen, though nothing was fitted to them. With earlier builds and no larger supercell, a blind test missed our pass mark on 15 acceptors, whose depths were 0.20 eV from measured ones on average (75% of the mean depth), and mostly too large. Formation energies were checked only for 8 interstitial 3d metals in Si, and were 0.43 eV (16%) from measured ones on average, and mostly too low.", "formation_energies": "They are VASP's, all lowered by 0.16 eV, which is our DFT code's difference from it on single points at a charge of 0, each with its own elements. That is because VASP's PAW files here are lighter. At a charge of +7 the shifted energy still lies about 0.22 eV above our DFT code's."}, "values": {"host_band_gap_in_HSE06_eV": 6.64, "stable_charges": [7, 5, 3, 1, 0, -1], "transition_levels": [{"charges": "+7/+5", "above_valence_band_eV": 0.95, "below_conduction_band_eV": 5.69}, {"charges": "+5/+3", "above_valence_band_eV": 2.56, "below_conduction_band_eV": 4.08}, {"charges": "+3/+1", "above_valence_band_eV": 3.0, "below_conduction_band_eV": 3.64}, {"charges": "+1/0", "above_valence_band_eV": 3.17, "below_conduction_band_eV": 3.47}, {"charges": "0/-1", "above_valence_band_eV": 3.38, "below_conduction_band_eV": 3.26}], "formation_energy_with_fermi_level_at_valence_band_top_eV": {"+7": -10.82, "+6": -9.15, "+5": -8.92, "+4": -6.0, "+3": -3.81, "+2": -0.4, "+1": 2.19, "0": 5.36, "-1": 8.74}, "formation_energy_with_fermi_level_in_mid_gap_eV": 5.36, "growth_for_these_energies": {"favours_the_defect": "most", "chemical_potentials_from_elements_at_0_K_eV": {"As": 0.0, "O": -4.19}, "in_equilibrium_with": ["elemental As", "solid YAs from the Materials Project", "solid Y₃O₂F₅ (structure by analogy)"]}, "unpaired_electrons": {"+7": 0, "+5": 0, "+3": 0, "+1": 0, "0": 1, "-1": 0}, "capture_of_a_carrier": {"charge_before": -1, "captures": "hole", "zero_phonon_line_eV": 3.38, "relaxation_energy_eV": 0.99, "mean_phonon_energy_meV": 49, "huang_rhys_factor": 20.1, "classical_barrier_to_nonradiative_capture_eV": 1.44, "emission_peak_if_radiative_eV": 2.39, "emission_width_at_300_K_eV": 0.6}}, "bader_charges": {"method": "Bader's partition of r²SCAN's density in our DFT code, on VASP's structures and spins, in units of e. They are usually much smaller than formal charges.", "by_the_cell's_charge": {"+7": {"guest": 2.75, "atom_that_it_replaces": -1.44, "nearest_neighbours": [{"element": "O", "count": 5, "mean_charge": -1.31, "in_the_perfect_crystal": -1.44}]}, "+5": {"guest": 1.64, "atom_that_it_replaces": -1.44, "nearest_neighbours": [{"element": "O", "count": 3, "mean_charge": -1.32, "in_the_perfect_crystal": -1.44}]}, "+3": {"guest": 0.5, "atom_that_it_replaces": -1.44, "nearest_neighbours": [{"element": "O", "count": 3, "mean_charge": -1.34, "in_the_perfect_crystal": -1.44}]}, "+1": {"guest": -0.58, "atom_that_it_replaces": -1.44, "nearest_neighbours": [{"element": "O", "count": 1, "mean_charge": -1.31, "in_the_perfect_crystal": -1.44}]}, "0": {"guest": -1.08, "atom_that_it_replaces": -1.44, "nearest_neighbours": [{"element": "Y", "count": 4, "mean_charge": 2.17, "in_the_perfect_crystal": 2.29}, {"element": "O", "count": 3, "mean_charge": -1.43, "in_the_perfect_crystal": -1.44}, {"element": "F", "count": 3, "mean_charge": -0.84, "in_the_perfect_crystal": -0.85}]}, "−1": {"guest": -1.59, "atom_that_it_replaces": -1.44, "nearest_neighbours": [{"element": "Y", "count": 4, "mean_charge": 2.13, "in_the_perfect_crystal": 2.29}, {"element": "F", "count": 3, "mean_charge": -0.84, "in_the_perfect_crystal": -0.85}]}}}, "second_code": {"method": "Our DFT code repeated the stable states in r²SCAN as single points on VASP's structures and spins, with its own PAW files and its own energies of the elements. It then searched each for a lower electronic state, with the spin free and the atoms held. The structures, the band edges, any change in a larger supercell and any hydrogen-like estimate are taken from the first calculation, so those aren't checked.", "levels_above_valence_band": {"(+7/+5)": {"VASP_eV": 0.95, "dft_eV": 1.0, "difference_as_percent_of_the_gap": 0.7}, "(+5/+3)": {"VASP_eV": 2.56, "dft_eV": 2.6, "difference_as_percent_of_the_gap": 0.7}, "(+3/+1)": {"VASP_eV": 3.0, "dft_eV": 3.01, "difference_as_percent_of_the_gap": 0.2}, "(+1/0)": {"VASP_eV": 3.17, "dft_eV": 3.18, "difference_as_percent_of_the_gap": 0.1}, "(0/−1)": {"VASP_eV": 3.38, "dft_eV": 3.36, "difference_as_percent_of_the_gap": -0.4}}, "formation_energy_from_the_elements_in_mid_gap": {"VASP_eV": 9.7, "dft_eV": 9.54, "difference_as_percent": -1.6}, "search_by_charge": {"+7": "It found no state more than 0.05 eV lower.", "+5": "It found no state more than 0.05 eV lower.", "+3": "It found no state more than 0.05 eV lower.", "+1": "It found no state more than 0.05 eV lower.", "0": "It found no state more than 0.05 eV lower.", "−1": "It found no state more than 0.05 eV lower."}}, "g0w0": {"method": "Our DFT code ran G₀W₀ from r²SCAN, without spin–orbit coupling, on the host's own cell, with a k-mesh of 8×8×4, and on the defect's closed shells, with the supercell's 66 sites and one k-point. A closed shell's quasiparticle gives the level with the atoms held, and our own code corrects that for the cell's size, taking its charge as a point. VASP's energy of the relaxation that follows is added where an electron leaves, and subtracted where one arrives. A level that takes several electrons at once is the mean of its steps. These levels weren't converged in the cell's size or checked against measurements, and a d or f level can depend strongly on the functional from which G₀W₀ starts.", "host's_gap_eV": 7.62, "levels": {"(+7/+5)": {"r²SCAN's_level_as_percent_of_HSE06's_gap": 14, "G₀W₀'s_level_above_its_valence_band_eV": 1.15, "as_percent_of_its_gap": 15, "steps": [{"from_charge": 7, "to_charge": 6, "G₀W₀'s_level_with_the_atoms_held_eV": 4.18, "change_in_a_larger_supercell_eV": -0.06}, {"from_charge": 5, "to_charge": 6, "G₀W₀'s_level_with_the_atoms_held_eV": -0.79, "change_in_a_larger_supercell_eV": -0.47}]}, "(+5/+3)": {"r²SCAN's_level_as_percent_of_HSE06's_gap": 38, "G₀W₀'s_level_above_its_valence_band_eV": 2.91, "as_percent_of_its_gap": 38, "steps": [{"from_charge": 5, "to_charge": 4, "G₀W₀'s_level_with_the_atoms_held_eV": 5.36, "change_in_a_larger_supercell_eV": -0.02}, {"from_charge": 3, "to_charge": 4, "G₀W₀'s_level_with_the_atoms_held_eV": 1.22, "change_in_a_larger_supercell_eV": -0.01}]}, "(+3/+1)": {"r²SCAN's_level_as_percent_of_HSE06's_gap": 45, "G₀W₀'s_level_above_its_valence_band_eV": 3.46, "as_percent_of_its_gap": 45, "steps": [{"from_charge": 3, "to_charge": 2, "G₀W₀'s_level_with_the_atoms_held_eV": 5.74, "change_in_a_larger_supercell_eV": -0.17}, {"from_charge": 1, "to_charge": 2, "r²SCAN's_relaxation_energy_eV": 1.12, "change_in_a_larger_supercell_eV": -0.01}]}, "(+1/0)": {"r²SCAN's_level_as_percent_of_HSE06's_gap": 48, "G₀W₀'s_level_above_its_valence_band_eV": 3.71, "as_percent_of_its_gap": 49, "steps": [{"from_charge": 1, "to_charge": 0, "G₀W₀'s_level_with_the_atoms_held_eV": 6.16, "r²SCAN's_relaxation_energy_eV": 2.51, "change_in_a_larger_supercell_eV": 0.06}]}, "(0/−1)": {"r²SCAN's_level_as_percent_of_HSE06's_gap": 51, "G₀W₀'s_level_above_its_valence_band_eV": 3.9, "as_percent_of_its_gap": 51, "steps": [{"from_charge": -1, "to_charge": 0, "G₀W₀'s_level_with_the_atoms_held_eV": 2.88, "r²SCAN's_relaxation_energy_eV": 0.99, "change_in_a_larger_supercell_eV": 0.03}]}}}}, "HSE06": {"method": {"name": "HSE06 supercell at one k-point, with the atoms relaxed from where r²SCAN left them after a search in PBEsol, and corrected for its size, with r²SCAN's changes of energy in a larger supercell of 132 atoms", "program": "Our DFT code, after the semilocal runs in VASP 6.6.1, with our own scripts for the search, the relaxations and the size correction", "known_error": "As it's run here, 22 levels of single acceptors were 0.12 eV from measured ones on average, or 29% of their mean depth. It gave no value for 2 more, which may be the harder ones. The tests of the method as it's run here weren't blind: the calculation, and our rules for which values count, were refined after results on those cases had been seen, though nothing was fitted to them."}, "values": {"host_band_gap_eV": 6.64, "stable_charges": [7, 5, 3, 1, 0, -1], "transition_levels": [{"charges": "+7/+5", "above_valence_band_eV": 1.15, "below_conduction_band_eV": 5.48}, {"charges": "+5/+3", "above_valence_band_eV": 2.69, "below_conduction_band_eV": 3.95}, {"charges": "+3/+1", "above_valence_band_eV": 3.11, "below_conduction_band_eV": 3.53}, {"charges": "+1/0", "above_valence_band_eV": 3.33, "below_conduction_band_eV": 3.31}, {"charges": "0/-1", "above_valence_band_eV": 3.38, "below_conduction_band_eV": 3.26}], "capture_of_a_carrier": {"charge_before": -1, "captures": "hole", "zero_phonon_line_eV": 3.38, "relaxation_energy_eV": 0.98, "mean_phonon_energy_meV": 51, "huang_rhys_factor": 19.2, "classical_barrier_to_nonradiative_capture_eV": 1.47, "emission_peak_if_radiative_eV": 2.4, "emission_width_at_300_K_eV": 0.61}}}, "DD-RSH-CAM": {"method": {"name": "DD-RSH-CAM supercell at one k-point, with the atoms relaxed from where r²SCAN left them after a search in PBEsol, and corrected for its size, with r²SCAN's changes of energy in a larger supercell of 132 atoms", "program": "Our DFT code, after the semilocal runs in VASP 6.6.1, with our own scripts for the search, the relaxations and the size correction", "known_error": "As it's run here, 20 levels of single acceptors were 0.53 eV from measured ones on average, or 122% of their mean depth, and mostly too deep. We count that as a miss. It gave no value for 4 more, which may be the harder ones. The tests of the method as it's run here weren't blind: the calculation, and our rules for which values count, were refined after results on those cases had been seen, though nothing was fitted to them."}, "values": {"host_band_gap_eV": 8.52, "stable_charges": [7, 5, 3, 1, 0, -1], "transition_levels": [{"charges": "+7/+5", "above_valence_band_eV": 2.6, "below_conduction_band_eV": 5.93}, {"charges": "+5/+3", "above_valence_band_eV": 4.02, "below_conduction_band_eV": 4.51}, {"charges": "+3/+1", "above_valence_band_eV": 4.32, "below_conduction_band_eV": 4.21}, {"charges": "+1/0", "above_valence_band_eV": 4.46, "below_conduction_band_eV": 4.07}, {"charges": "0/-1", "above_valence_band_eV": 4.55, "below_conduction_band_eV": 3.97}], "capture_of_a_carrier": {"charge_before": -1, "captures": "hole", "zero_phonon_line_eV": 4.55, "relaxation_energy_eV": 0.98, "mean_phonon_energy_meV": 53, "huang_rhys_factor": 18.5, "classical_barrier_to_nonradiative_capture_eV": 3.25, "emission_peak_if_radiative_eV": 3.57, "emission_width_at_300_K_eV": 0.61}}}}, "formation_energy_from_the_elements_in_mid_gap": {"about": "The guest comes from its element at 0 K, and any atom that it replaces returns to its own, so no compound limits their chemical potentials. The Fermi level is in the middle of HSE06's gap, and each method has its own lowest charge there. The elements have r²SCAN's structures and magnetic orders in each method, but for weak moments and moves worth under 0.05 eV, and any change that r²SCAN found in a larger supercell is added in each. Unless it's noted otherwise, the r²SCAN and rev-vdW-DF2 values are VASP's, shifted by our DFT code's difference from it on single points in r²SCAN. The HSE06 value comes from the same code and supercells as its levels, with no dispersion forces. The rev-vdW-DF2 value comes from single points in VASP on r²SCAN's structures and spins, at each charge within 0.5 eV of the lowest in r²SCAN. HSE06's and rev-vdW-DF2's formation energies haven't been checked against measurements. The charge in mid-gap is 0 in r²SCAN, +1 in HSE06, −1 in rev-vdW-DF2.", "r²SCAN": {"program": "VASP, shifted towards our DFT code", "charge": 0, "energy_eV": 9.54}, "HSE06": {"program": "our DFT code", "charge": 1, "energy_eV": 9.35, "by_charge_with_fermi_level_at_valence_band_top_eV": {"+7": -7.87, "+5": -5.56, "+3": -0.18, "+1": 6.03, "0": 9.36, "−1": 12.74}}, "rev-vdW-DF2": {"program": "VASP, shifted towards our DFT code", "charge": -1, "energy_eV": 9.46}, "agreement": {"on_the_sign": "they agree", "spread_eV": 0.19, "spread_as_percent_of_the_mean_size": 2}}, "explaining_quantities": {"about": "These are for the first supercell, and the charges that came out stable, except those whose energy is only an estimate. Each functional relaxes from the last one's structure, and stops once it's predicted to gain under 8 meV more (16 in r²SCAN, after its first step), so distances may be a few hundredths of an Å off its own minimum, or still the last one's. One k-point can split bonds that should be equal, by as much as 6% for a soft centre in a narrow gap, and so a splitting of that size doesn't show a real distortion. A guest's move off its site may be false too. Orbitals are Kohn–Sham ones at the supercell's one k-point, which misses the band edges, and count from that functional's own valence-band top with no correction for the cell's charge, so they aren't transition levels. The nearest atoms needn't all be bonded.", "host_band_edges_on_r²SCAN's_structure_with_the_mean_potentials_aligned": {"r²SCAN": {"valence_band_top_eV": 0.0, "conduction_band_bottom_eV": 5.5}, "HSE06": {"valence_band_top_eV": -0.74, "conduction_band_bottom_eV": 5.89}}, "host_static_permittivity_in_r²SCAN_principal_values": [11.8, 12.6, 12.6], "r²SCAN": {"moments_and_shares": "within VASP's atomic spheres", "nearest_atoms_of_the_replaced_atom_Å": {"Y": [2.26, 2.26, 2.26, 2.27], "F": [2.72, 2.72, 2.72], "O": [2.78, 2.78, 2.78]}, "by_charge": {"+7": {"nearest_atoms_Å": {"O": [1.78, 1.8, 1.81], "F": [2.6, 2.99], "Y": [2.82, 2.97, 2.99]}, "guest_off_its_site_Å": 2.55, "largest_move_of_a_host_atom_Å": 2.29, "the_cell's_moment_μB": 0, "highest_filled_orbital": {"eV": 0.11, "percent_on_the_guest": 0}, "lowest_empty_orbital": {"eV": 3.95, "percent_on_the_guest": 33}}, "+5": {"nearest_atoms_Å": {"O": [1.84, 2.47, 2.81], "F": [2.59, 2.87], "Y": [2.8, 2.81, 2.91]}, "guest_off_its_site_Å": 2.49, "largest_move_of_a_host_atom_Å": 2.66, "the_cell's_moment_μB": 0, "highest_filled_orbital": {"eV": 0.56, "percent_on_the_guest": 23}, "lowest_empty_orbital": {"eV": 4.68, "percent_on_the_guest": 27}}, "+3": {"nearest_atoms_Å": {"O": [1.93, 2.28, 2.95], "Y": [2.53, 2.83, 2.84, 2.99, 3.0], "F": [2.78]}, "guest_off_its_site_Å": 2.74, "largest_move_of_a_host_atom_Å": 2.61, "the_cell's_moment_μB": 0, "highest_filled_orbital": {"percent_on_the_guest": 37}, "lowest_empty_orbital": {"eV": 4.51, "percent_on_the_guest": 26}}, "+1": {"nearest_atoms_Å": {"O": [1.99, 3.0, 3.03], "Y": [2.52, 2.57, 2.68, 2.7], "F": [2.75, 2.89, 2.94]}, "guest_off_its_site_Å": 0.37, "largest_move_of_a_host_atom_Å": 0.6, "the_cell's_moment_μB": 0, "highest_filled_orbital": {"eV": 2.01, "percent_on_the_guest": 41}, "lowest_empty_orbital": {"eV": 4.29, "percent_on_the_guest": 30}}, "0": {"nearest_atoms_Å": {"Y": [2.57, 2.58, 2.6, 2.76], "F": [2.78, 2.83, 2.89], "O": [2.94, 3.12, 3.12]}, "guest_off_its_site_Å": 0.42, "largest_move_of_a_host_atom_Å": 0.54, "the_cell's_moment_μB": 1, "moment_on_the_guest_μB": 0.36, "highest_filled_orbital": {"percent_on_the_guest": 43}, "lowest_empty_orbital": {"eV": 2.79, "percent_on_the_guest": 45}}, "-1": {"nearest_atoms_Å": {"Y": [2.54, 2.54, 2.55, 2.73], "F": [2.92, 2.93, 2.95], "O": [3.16, 3.2, 3.22]}, "guest_off_its_site_Å": 0.55, "largest_move_of_a_host_atom_Å": 0.72, "the_cell's_moment_μB": 0, "highest_filled_orbital": {"eV": 2.27, "percent_on_the_guest": 47}, "lowest_empty_orbital": {"eV": 5.41, "percent_on_the_guest": 1}}}}, "HSE06": {"moments_and_shares": "Hirshfeld's and Voronoi's, in our DFT code", "nearest_atoms_of_the_replaced_atom_Å": {"Y": [2.26, 2.26, 2.26, 2.26], "F": [2.72, 2.72, 2.72], "O": [2.78, 2.78, 2.78]}, "by_charge": {"+7": {"nearest_atoms_Å": {"O": [1.8, 1.81], "F": [2.61, 2.99], "Y": [2.82, 2.95, 2.98]}, "guest_off_its_site_Å": 2.55, "largest_move_of_a_host_atom_Å": 2.29, "the_cell's_moment_μB": 0, "highest_filled_orbital": {"eV": 0.09, "percent_on_the_guest": 0}, "lowest_empty_orbital": {"eV": 5.43, "percent_on_the_guest": 26}}, "+5": {"nearest_atoms_Å": {"O": [2.49, 2.83], "F": [2.58, 2.87], "Y": [2.8, 2.8, 2.9]}, "guest_off_its_site_Å": 2.48, "largest_move_of_a_host_atom_Å": 2.67, "the_cell's_moment_μB": 0, "highest_filled_orbital": {"eV": 0.82, "percent_on_the_guest": 28}, "lowest_empty_orbital": {"eV": 5.96, "percent_on_the_guest": 28}}, "+3": {"nearest_atoms_Å": {"O": [2.28, 2.95], "Y": [2.54, 2.83, 2.84, 3.0, 3.01], "F": [2.8]}, "guest_off_its_site_Å": 2.75, "largest_move_of_a_host_atom_Å": 2.62, "the_cell's_moment_μB": 0, "highest_filled_orbital": {"eV": 2.34, "percent_on_the_guest": 46}, "lowest_empty_orbital": {"eV": 5.86, "percent_on_the_guest": 30}}, "+1": {"nearest_atoms_Å": {"O": [1.96, 3.0, 3.04], "Y": [2.52, 2.6, 2.68, 2.71], "F": [2.75, 2.88, 2.94]}, "guest_off_its_site_Å": 0.38, "largest_move_of_a_host_atom_Å": 0.63, "the_cell's_moment_μB": 0, "highest_filled_orbital": {"eV": 2.44, "percent_on_the_guest": 53}, "lowest_empty_orbital": {"eV": 5.68, "percent_on_the_guest": 34}}, "0": {"nearest_atoms_Å": {"Y": [2.58, 2.59, 2.61, 2.78], "F": [2.78, 2.83, 2.88], "O": [2.94, 3.13, 3.13]}, "guest_off_its_site_Å": 0.44, "largest_move_of_a_host_atom_Å": 0.55, "the_cell's_moment_μB": 1, "moment_on_the_guest_μB": 0.58, "highest_filled_orbital": {"eV": 2.19, "percent_on_the_guest": 57}, "lowest_empty_orbital": {"eV": 3.91, "percent_on_the_guest": 55}}, "-1": {"nearest_atoms_Å": {"Y": [2.55, 2.55, 2.56, 2.74], "F": [2.92, 2.93, 2.95], "O": [3.17, 3.2, 3.23]}, "guest_off_its_site_Å": 0.57, "largest_move_of_a_host_atom_Å": 0.72, "the_cell's_moment_μB": 0, "highest_filled_orbital": {"eV": 2.69, "percent_on_the_guest": 58}, "lowest_empty_orbital": {"eV": 6.5, "percent_on_the_guest": 3}}}}, "DD-RSH-CAM": {"moments_and_shares": "Hirshfeld's and Voronoi's, in our DFT code", "nearest_atoms_of_the_replaced_atom_Å": {"Y": [2.26, 2.26, 2.26, 2.26], "F": [2.72, 2.72, 2.72], "O": [2.77, 2.77, 2.77]}, "by_charge": {"+7": {"nearest_atoms_Å": {"O": [1.78], "F": [2.61], "Y": [2.83, 2.94, 2.98, 2.99]}, "guest_off_its_site_Å": 2.55, "largest_move_of_a_host_atom_Å": 2.3, "the_cell's_moment_μB": 0, "highest_filled_orbital": {"eV": 0.07, "percent_on_the_guest": 0}, "lowest_empty_orbital": {"eV": 7.68, "percent_on_the_guest": 22}}, "+5": {"nearest_atoms_Å": {"O": [2.52, 2.85], "F": [2.6, 2.88], "Y": [2.8, 2.81, 2.89]}, "guest_off_its_site_Å": 2.48, "largest_move_of_a_host_atom_Å": 2.69, "the_cell's_moment_μB": 0, "highest_filled_orbital": {"percent_on_the_guest": 32}, "lowest_empty_orbital": {"eV": 7.99, "percent_on_the_guest": 25}}, "+3": {"nearest_atoms_Å": {"O": [1.87, 2.33, 2.97], "Y": [2.55, 2.81, 2.84, 3.02, 3.04], "F": [2.84]}, "guest_off_its_site_Å": 2.77, "largest_move_of_a_host_atom_Å": 2.65, "the_cell's_moment_μB": 0, "highest_filled_orbital": {"eV": 2.81, "percent_on_the_guest": 49}, "lowest_empty_orbital": {"eV": 7.82, "percent_on_the_guest": 29}}, "+1": {"nearest_atoms_Å": {"O": [1.93, 3.01, 3.05], "Y": [2.52, 2.6, 2.71, 2.74], "F": [2.78, 2.91, 2.98]}, "guest_off_its_site_Å": 0.4, "largest_move_of_a_host_atom_Å": 0.64, "the_cell's_moment_μB": 0, "highest_filled_orbital": {"eV": 2.95, "percent_on_the_guest": 55}, "lowest_empty_orbital": {"eV": 7.69, "percent_on_the_guest": 32}}, "0": {"nearest_atoms_Å": {"Y": [2.6, 2.6, 2.62, 2.79], "F": [2.81, 2.86, 2.93], "O": [2.96, 3.13, 3.14]}, "guest_off_its_site_Å": 0.45, "largest_move_of_a_host_atom_Å": 0.59, "the_cell's_moment_μB": 1, "moment_on_the_guest_μB": 0.61, "highest_filled_orbital": {"eV": 2.62, "percent_on_the_guest": 59}, "lowest_empty_orbital": {"eV": 5.74, "percent_on_the_guest": 56}}, "-1": {"nearest_atoms_Å": {"Y": [2.56, 2.57, 2.58, 2.74], "F": [2.94, 2.97, 2.98], "O": [3.16, 3.2, 3.23]}, "guest_off_its_site_Å": 0.57, "largest_move_of_a_host_atom_Å": 0.74, "the_cell's_moment_μB": 0, "highest_filled_orbital": {"eV": 3.23, "percent_on_the_guest": 60}, "lowest_empty_orbital": {"eV": 8.36, "percent_on_the_guest": 4}}}}}, "structure": {"host": {"relaxed_in": "r²SCAN", "relaxed_by": "our DFT code", "cell": {"a": 3.796, "c": 18.899}, "sites": [["Y", "6c", 0, 0, 0.2415], ["O", "6c", 0, 0, 0.1213], ["F", "6c", 0, 0, 0.3695]], "starting_structure": "a measured one from the Crystallography Open Database"}, "defect_in_r²SCAN": {"supercell_vectors_Å": [[7.592, -6.575, 0.0], [-7.592, -2.192, 6.3], [-1.898, -7.671, -6.3]], "the_16_nearest_atoms_from_the_guest_by_charge_Å": {"+7": [["O", 0.03, 1.46, 0.95], ["O", 1.25, 0.49, -1.17], ["O", -1.3, 0.53, -1.13], ["O", -1.27, -1.02, 0.78], ["O", 1.29, -1.01, 0.79], ["F", -0.01, -2.35, -1.13], ["Y", 0.02, 2.34, -1.57], ["Y", -1.95, 0.79, 2.1], ["Y", 2.14, -1.62, -1.31], ["F", 0.01, -0.3, 2.98], ["Y", -2.16, -1.58, -1.35], ["Y", 2.0, 0.8, 2.1], ["Y", 0.03, -2.55, 2.02], ["O", -3.59, 1.73, 1.09], ["F", 1.77, -1.36, -3.49], ["O", 0.04, 4.14, -0.48]], "+5": [["O", 1.1, 0.67, -1.24], ["O", -0.09, 1.54, 0.9], ["O", 1.35, -0.93, 0.85], ["O", -2.16, 0.96, -0.71], ["F", -0.24, -2.46, -0.77], ["Y", -0.48, 2.37, -1.42], ["Y", 1.88, -1.55, -1.4], ["O", -2.21, -1.33, 1.13], ["F", -0.29, -0.23, 2.85], ["Y", 1.75, 0.96, 2.12], ["Y", -2.39, -1.31, -1.13], ["Y", -2.31, 0.83, 1.78], ["Y", -0.42, -2.45, 1.91], ["O", 3.35, 1.92, 1.08], ["F", -1.89, -1.19, -3.36], ["F", 1.48, -1.27, -3.55]], "+3": [["O", 0.13, 1.58, 1.01], ["O", -1.9, 0.31, -0.14], ["O", 2.18, 0.58, -0.32], ["Y", 0.46, 2.18, -1.21], ["F", 0.2, -2.73, -0.49], ["Y", -1.98, -1.83, -0.85], ["Y", -1.83, 0.47, 2.11], ["O", -1.77, -1.86, 1.45], ["Y", 2.33, -1.67, -0.85], ["Y", 2.18, 0.49, 1.99], ["F", 0.2, -0.4, 3.04], ["O", 2.17, -1.71, 1.38], ["Y", 0.21, -2.69, 2.05], ["F", -1.61, 2.64, -1.82], ["F", 0.27, 1.69, -3.35], ["F", -1.49, -1.57, -3.12]], "+1": [["O", -1.28, 0.77, 1.32], ["Y", -1.99, 1.25, -0.9], ["Y", 0.5, -0.26, 2.51], ["Y", 0.27, -2.6, -0.59], ["Y", 2.4, 1.08, -0.6], ["F", 2.03, -1.16, -1.45], ["F", 0.2, 2.24, -1.81], ["F", -1.77, -1.46, -1.84], ["O", 0.36, -2.42, 1.73], ["O", 2.29, 0.94, 1.75], ["O", -3.54, -0.07, -0.12], ["F", -1.67, 0.92, -3.08], ["O", -1.71, 3.24, -0.07], ["F", -1.55, -1.17, 3.28], ["F", 0.19, 1.95, 3.3], ["F", 0.36, -2.41, -3.0]], "0": [["Y", -0.04, -2.56, -0.21], ["Y", -2.18, 1.37, -0.11], ["Y", 2.24, 1.32, -0.15], ["Y", 0.02, 0.07, 2.76], ["F", -0.01, 2.46, -1.3], ["F", 2.19, -1.17, -1.36], ["F", -1.99, -1.57, -1.37], ["O", 0.01, -2.12, 2.04], ["O", -1.94, 1.17, 2.14], ["O", 1.96, 1.16, 2.13], ["F", -1.93, 1.03, -2.43], ["F", 1.98, 1.15, -2.5], ["F", 0.12, -2.27, -2.55], ["O", -3.82, 0.01, 0.38], ["O", 1.91, -3.37, 0.4], ["O", 3.91, 0.07, 0.43]], "-1": [["Y", 2.15, 1.36, 0.01], ["Y", -2.27, 1.14, 0.0], ["Y", 0.08, -2.55, -0.01], ["Y", -0.01, -0.02, 2.73], ["F", 0.53, 2.58, -1.28], ["F", -2.46, -0.96, -1.27], ["F", 1.98, -1.78, -1.29], ["O", 0.02, -2.24, 2.23], ["O", 1.94, 1.13, 2.28], ["O", -2.02, 1.08, 2.27], ["F", 2.13, 0.89, -2.31], ["F", -1.92, 1.27, -2.37], ["F", -0.22, -2.33, -2.37], ["O", -1.94, 3.28, 0.48], ["O", 3.83, 0.0, 0.51], ["O", -1.92, -3.36, 0.48]]}}}, "notes": {"on all the methods": ["Charges from +7 to −1 were calculated, in a supercell of 66 atoms whose images lie 10.0 Å apart. There, at one mean-value k-point, away from Γ, VASP relaxed 165 defect structures with PBEsol, and then, with r²SCAN, the best at each charge that the defect held. A relaxation stops, often at its first step in the second functional, once it is predicted to gain under 4 meV more in the first or 8 meV in the second (16 after its first step), and that gain is counted. One that runs out of steps may have up to 50 meV left. The size correction (after Kumagai and Oba) uses a static permittivity of 11.8 to 12.6 by axis. Of the structures in PBEsol, 92 began from random distortions, at charges of +7, +6, +5, +4, +3, +2, +1, 0 and −1, and 20 of these came to no usable end. Where PBEsol left other forms near the best there, the lowest few were relaxed in r²SCAN too. Last, 16 in PBEsol began from the best structure of a nearby charge, which led to a lower state at a charge of +5, +4 and +3. That stage, with its finds carried to nearby charges, lowered the first supercell's own state by 1.01 eV at +5, 0.56 eV at +4, 0.43 eV at +3 and 0.12 eV at −1.", "At a charge of +3 and +5 it has moved so far that it is really an interstitial beside a vacancy.", "Only the nearest neighbours are listed, so longer bonds may be left out.", "Every value leaves out spin–orbit coupling, which in r²SCAN hardly changes the host's gap.", "The host was relaxed with its symmetry kept. On a coarser k-mesh that both codes took, VASP's gap with the supercell's PAW files differs from our DFT code's in HSE06 by −0.002 eV (+0.0%), and in DD-RSH-CAM by +0.013 eV (+0.2%).", "DD-RSH-CAM's share of exact exchange comes from the electronic permittivity in r²SCAN, and wasn't made self-consistent. Fitted to the screening in the random-phase approximation on r²SCAN's bands, its inverse range is 1.47 Å⁻¹.", "The search can still miss a lower structure. In 91 settled defects of a random sample, twelve further random starting structures at each charge that they held lowered the least energy at some Fermi level by over 0.1 eV in 11, in r²SCAN's first supercell. The median of those falls was 0.4 eV (17% of the gap), and the largest 1.9 eV. Counting unstable charges too, 27 of 424 states fell by over 0.1 eV. This record's values include no such further random structures.", "At a charge of +3 and −1, the search's last stage replaced its earlier state, for a gain of under 0.5 eV. That earlier state could still be the lower in a larger supercell or a hybrid.", "To scale any error here, 0.1 eV is 1.5% of this crystal's gap in HSE06. The tests and other runs of ours that the methods' notes cite mostly used earlier builds of the programs."], "on r²SCAN": ["Aligned by the mean electrostatic potential, HSE06's valence-band top lies 0.74 eV below r²SCAN's, and its conduction-band bottom 0.39 eV above r²SCAN's, whose gap is 5.50 eV with the supercell's settings. Unless it is said below, a deep level stays put while those edges move, so its depth changes by that edge's shift.", "With r²SCAN, VASP also relaxed the states that are stable or nearly so in a larger supercell, of 132 atoms whose images lie 12.8 Å apart, and corrected them likewise. That changed their energies by +0.64 eV at +7, +0.58 eV at +6, +0.12 eV at +5, +0.09 eV at +4, +0.09 eV at +3, −0.09 eV at +2, −0.10 eV at +1, −0.05 eV at 0 and −0.02 eV at −1. The results include those changes, while the structures and the relaxation that follows a capture are the first cell's. Any other charge takes the change of the nearest one that was repeated. Counting from the valence-band top, the first cell alone gave (+7/+5) at 1.21 eV; (+5/+3) at 2.57 eV; (+3/+1) at 3.09 eV; (+1/0) at 3.11 eV; (0/−1) at 3.35 eV. A still larger cell might move (+7/+5) by up to as much again, either way.", "The level (+7/+5) takes more than one electron at once (negative U), and there the charge +6 lies 0.72 eV higher. The level (+5/+3) takes more than one electron at once (negative U), and there the charge +4 lies 0.36 eV higher. The level (+3/+1) takes more than one electron at once (negative U), and there the charge +2 lies 0.41 eV higher.", "At a charge of −1, it has 4 Y at 2.54 to 2.73 Å and 3 F at 2.92 to 2.95 Å, where O had 4 Y at 2.26 Å and 3 F at 2.72 Å, and lies 0.5 Å off the site, and 3 F atoms have moved 0.6 to 0.7 Å away from the defect's site. At a charge of 0, with one unpaired electron and 54% of the atoms' spin on one As, it has 4 Y at 2.57 to 2.76 Å, 3 F at 2.78 to 2.89 Å and 3 O at 2.94 to 3.12 Å, where O had 4 Y at 2.26 Å, 3 F at 2.72 Å and 3 O at 2.78 Å, and lies 0.4 Å off the site. At a charge of +1, it has 1 O at 1.99 Å and 2 F at 2.75 to 2.89 Å, where O had 4 Y at 2.26 Å and 3 F at 2.72 Å (of which 4 Y are now 2.52 to 2.70 Å away and 1 F is now 2.94 Å away), and lies 0.4 Å off the site.", "At a charge of −1 the defect can capture a hole from the valence-band top, which frees 3.38 eV. The atoms then move, by 3.8 amu^½ Å in mass-weighted distance, and give 0.99 eV to phonons, so the emission peaks at 2.39 eV. Of that relaxation, 0.46 eV is the correction for the cell's size, mostly for the ions' polarisation beyond it. The motion and its forces are only those within the cell. By the forces that set off that motion, the phonons' mean energy is 49 meV, and so the Huang–Rhys factor is 20. That makes the band 0.52 eV wide at half its height in the cold, and 0.60 eV at 300 K. The two states' parabolas cross 1.4 eV up, which is the classical barrier to capture without light. Any error in HSE06's gap passes into these energies. Stiff modes rule the phonons' mean energy, so the Huang–Rhys factor is a lower bound. The hole is taken from its band's edge, though by this method it first traps itself in this crystal, by 0.97 eV, which would lower the zero-phonon line by as much. In our tests of an earlier version of this method in GaN, emission peaks were 0.15 to 0.9 eV too low, or 4 to 26% of its gap.", "At a charge of +7 the correction for the cell's size is 7.0 eV. It takes the charge as a point, and hasn't been tested here at so high a charge, so what rests on that state is less sure than usual.", "F₂ and O₂ are taken as no richer than at 1000 K and 1 bar, and all else is at 0 K. With the Fermi level less than 1.78 eV above the valence-band top its energy is below zero, so it would form until it had pushed the Fermi level back.", "The size correction reaches 7.0 eV in the first supercell, so the energy at a charge of +7, +6, +5 and +4 is less sure. By this method, the last hole at a charge of +7 is bound hardly more deeply, if at all, than one that traps itself in the perfect crystal, which gains 0.97 eV with its self-interaction avoided. So it may belong or pass to the host, and that charge may not be stable. The charge 0 is stable by only 0.11 eV, which is within this method's error, so it may not be stable at all. Its structure at a charge of +7 isn't described here, and may differ by bonds that are broken or made. HSE06 often makes so wide a gap too narrow, by a few tenths of an eV or, in the widest, by over 2 eV, so levels may lie further from one edge or both than is given, and one just inside the true gap may be missed. The edges' error also passes into the formation energies of charged states, and of those with a shallow or localised carrier.", "The chemical potentials rest on energies at 0 K in r²SCAN, by our DFT code, of the elements, the host and any competing phases, each relaxed within its symmetry and searched for lower magnetic states in small cells. Those phases were picked from lists of known and predicted crystals by earlier calculations and learned potentials' estimates, so one may have been missed. Unmeasured cells that seem to be only the host with a little of the guest weren't counted.", "The potentials depend on a compound of which our lists have no measured structure. If it isn't really so stable, the defect would usually cost less."], "on HSE06": ["Our DFT code then relaxed the perfect cell and nine of the defect's structures in HSE06, on the same lattice. The perfect cell's atoms moved by up to 0.01 Å, which gained 0.02 eV, and the defect's structures were given the same moves beforehand. The valence-band top and the gap of 6.64 eV are HSE06's by our DFT code for the crystal's own cell, whose atoms were relaxed likewise, but on a k-mesh and with its symmetry kept. That hardly changed the gap.", "At each structure's end our DFT code searched for a lower electronic state, with the net spin free. The atoms were held in that search, so it can miss a state that is lower only once they have moved. For the states that count it found none more than 0.03 eV lower.", "With r²SCAN, VASP also relaxed the states that are stable or nearly so in a larger supercell, of 132 atoms whose images lie 12.8 Å apart, and corrected them likewise. That changed their energies by +0.64 eV at +7, +0.58 eV at +6, +0.12 eV at +5, +0.09 eV at +4, +0.09 eV at +3, −0.09 eV at +2, −0.10 eV at +1, −0.05 eV at 0 and −0.02 eV at −1. HSE06 wasn't run in that cell, and its energies at those charges are given the same changes. A still larger cell might move a level by up to as much again, either way. Any other charge takes the change of the nearest one that was repeated.", "As the Fermi level rises through the gap, the defect's charge goes from +7 to +5, then +3, then +1, then 0, then −1. (+7/+5) lies 1.15 eV above the valence-band top and 5.48 eV below the conduction-band bottom. It takes more than one electron at once (negative U), and there the charge +6 lies 0.83 eV higher. (+5/+3) lies 2.69 eV above the valence-band top and 3.95 eV below the conduction-band bottom. It takes more than one electron at once (negative U), and there the charge +4 lies 0.52 eV higher. (+3/+1) lies 3.11 eV above the valence-band top and 3.53 eV below the conduction-band bottom. It takes more than one electron at once (negative U), and there the charge +2 lies 0.58 eV higher. (+1/0) lies 3.33 eV above the valence-band top and 3.31 eV below the conduction-band bottom. (0/−1) lies 3.38 eV above the valence-band top and 3.26 eV below the conduction-band bottom.", "Counting from the valence-band top, the study from r²SCAN's energies, in the same gap, has (+7/+5) at 0.95 eV; (+5/+3) at 2.56 eV; (+3/+1) at 3.00 eV; (+1/0) at 3.17 eV; (0/−1) at 3.38 eV.", "At a charge of −1, it has 4 Y at 2.55 to 2.74 Å and 3 F at 2.92 to 2.95 Å, where O had 4 Y at 2.26 Å and 3 F at 2.72 Å, and lies 0.6 Å off the site, and 3 F atoms have moved 0.6 to 0.7 Å away from the defect's site. At a charge of 0, with one unpaired electron and 58% of the atoms' spin on one As, it has 4 Y at 2.58 to 2.78 Å, 3 F at 2.78 to 2.88 Å and 3 O at 2.94 to 3.13 Å, where O had 4 Y at 2.26 Å, 3 F at 2.72 Å and 3 O at 2.78 Å, and lies 0.4 Å off the site. At a charge of +1, it has 1 O at 1.96 Å and 2 F at 2.75 to 2.88 Å, where O had 4 Y at 2.26 Å and 3 F at 2.72 Å (of which 4 Y are now 2.52 to 2.71 Å away and 1 F is now 2.94 Å away), and lies 0.4 Å off the site.", "The defect's own relaxation in HSE06 gained 0.04 eV at +7, 0.04 eV at +6, 0.04 eV at +5, 0.04 eV at +4, 0.03 eV at +3, 0.02 eV at +2, 0.03 eV at +1, 0.01 eV at 0 and 0.01 eV at −1.", "At a charge of −1 the defect can capture a hole from the valence-band top, which frees 3.38 eV. The atoms then move, by 3.5 amu^½ Å in mass-weighted distance, and give 0.98 eV to phonons, so the emission peaks at 2.40 eV. Of that relaxation, 0.47 eV is the correction for the cell's size, mostly for the ions' polarisation beyond it. The motion and its forces are only those within the cell. By the forces that set off that motion, the phonons' mean energy is 51 meV, and so the Huang–Rhys factor is 19. That makes the band 0.53 eV wide at half its height in the cold, and 0.61 eV at 300 K. The two states' parabolas cross 1.5 eV up, which is the classical barrier to capture without light. Any error in HSE06's gap passes into these energies. Stiff modes rule the phonons' mean energy, so the Huang–Rhys factor is a lower bound. This hybrid's light, as it's calculated here, wasn't checked against measurement.", "At a charge of +7 the correction for the cell's size is 5.6 eV. It takes the charge as a point, and hasn't been tested here at so high a charge, so what rests on that state is less sure than usual.", "The charge 0 is stable by only 0.02 eV, which is within this method's error, so it may not be stable at all. In the study in r²SCAN, the last hole at a charge of +7 is bound hardly more deeply, if at all, than one that traps itself in the perfect crystal, which gains 0.97 eV with its self-interaction avoided. So it may belong or pass to the host, and that charge may not be stable. HSE06 often makes so wide a gap too narrow, by a few tenths of an eV or, in the widest, by over 2 eV, so levels may lie further from one edge or both than is given, and one just inside the true gap may be missed."], "on DD-RSH-CAM": ["Our DFT code then relaxed the perfect cell and nine of the defect's structures in DD-RSH-CAM, on the same lattice. The perfect cell's atoms moved by up to 0.01 Å, which gained 0.02 eV, and the defect's structures were given the same moves beforehand. The valence-band top and the gap of 8.52 eV are DD-RSH-CAM's by our DFT code for the crystal's own cell, whose atoms were relaxed likewise, but on a k-mesh and with its symmetry kept. That hardly changed the gap. DD-RSH-CAM's share of exact exchange falls from 100% at short range to 31% at long range, which is the inverse of the crystal's electronic permittivity, and is half way between at 0.3 Å.", "At each structure's end our DFT code searched for a lower electronic state, with the net spin free. The atoms were held in that search, so it can miss a state that is lower only once they have moved. For the states that count it found none more than 0.03 eV lower.", "With r²SCAN, VASP also relaxed the states that are stable or nearly so in a larger supercell, of 132 atoms whose images lie 12.8 Å apart, and corrected them likewise. That changed their energies by +0.64 eV at +7, +0.58 eV at +6, +0.12 eV at +5, +0.09 eV at +4, +0.09 eV at +3, −0.09 eV at +2, −0.10 eV at +1, −0.05 eV at 0 and −0.02 eV at −1. DD-RSH-CAM wasn't run in that cell, and its energies at those charges are given the same changes. A still larger cell might move a level by up to as much again, either way. Any other charge takes the change of the nearest one that was repeated.", "As the Fermi level rises through the gap, the defect's charge goes from +7 to +5, then +3, then +1, then 0, then −1. (+7/+5) lies 2.60 eV above the valence-band top and 5.93 eV below the conduction-band bottom. It takes more than one electron at once (negative U), and there the charge +6 lies 0.86 eV higher. (+5/+3) lies 4.02 eV above the valence-band top and 4.51 eV below the conduction-band bottom. It takes more than one electron at once (negative U), and there the charge +4 lies 0.65 eV higher. (+3/+1) lies 4.32 eV above the valence-band top and 4.21 eV below the conduction-band bottom. It takes more than one electron at once (negative U), and there the charge +2 lies 0.70 eV higher. (+1/0) lies 4.46 eV above the valence-band top and 4.07 eV below the conduction-band bottom. (0/−1) lies 4.55 eV above the valence-band top and 3.97 eV below the conduction-band bottom.", "Counting from the valence-band top, the study from r²SCAN's energies, in HSE06's gap of 6.6 eV, has (+7/+5) at 0.95 eV; (+5/+3) at 2.56 eV; (+3/+1) at 3.00 eV; (+1/0) at 3.17 eV; (0/−1) at 3.38 eV. That puts (+7/+5) 5.69 eV, (+5/+3) 4.08 eV, (+3/+1) 3.64 eV, (+1/0) 3.47 eV and (0/−1) 3.26 eV below HSE06's conduction-band bottom.", "At a charge of −1, it has 4 Y at 2.56 to 2.74 Å and 3 F at 2.94 to 2.98 Å, where O had 4 Y at 2.26 Å and 3 F at 2.72 Å, and lies 0.6 Å off the site, and 3 F atoms have moved 0.7 Å away from the defect's site. At a charge of 0, with one unpaired electron and 61% of the atoms' spin on one As, it has 4 Y at 2.60 to 2.79 Å, 3 F at 2.81 to 2.93 Å and 3 O at 2.96 to 3.14 Å, where O had 4 Y at 2.26 Å, 3 F at 2.72 Å and 3 O at 2.77 Å, and lies 0.5 Å off the site. At a charge of +1, it has 1 O at 1.93 Å and 2 F at 2.78 to 2.91 Å, where O had 4 Y at 2.26 Å and 3 F at 2.72 Å (of which 4 Y are now 2.52 to 2.74 Å away and 1 F is now 2.98 Å away), and lies 0.4 Å off the site.", "The defect's own relaxation in DD-RSH-CAM gained 0.16 eV at +7, 0.18 eV at +6, 0.15 eV at +5, 0.13 eV at +4, 0.10 eV at +3, 0.07 eV at +2, 0.08 eV at +1, 0.06 eV at 0 and 0.04 eV at −1.", "At a charge of −1 the defect can capture a hole from the valence-band top, which frees 4.55 eV. The atoms then move, by 3.0 amu^½ Å in mass-weighted distance, and give 0.98 eV to phonons, so the emission peaks at 3.57 eV. Of that relaxation, 0.49 eV is the correction for the cell's size, mostly for the ions' polarisation beyond it. The motion and its forces are only those within the cell. By the forces that set off that motion, the phonons' mean energy is 53 meV, and so the Huang–Rhys factor is 19. That makes the band 0.54 eV wide at half its height in the cold, and 0.61 eV at 300 K. The two states' parabolas cross 3.2 eV up, which is the classical barrier to capture without light. Any error in DD-RSH-CAM's gap passes into these energies. Stiff modes rule the phonons' mean energy, so the Huang–Rhys factor is a lower bound. This hybrid's light, as it's calculated here, wasn't checked against measurement.", "At a charge of +7 the correction for the cell's size is 5.6 eV. It takes the charge as a point, and hasn't been tested here at so high a charge, so what rests on that state is less sure than usual.", "The charge 0 is stable by only 0.04 eV, which is within this method's error, so it may not be stable at all. In the study in r²SCAN, the last hole at a charge of +7 is bound hardly more deeply, if at all, than one that traps itself in the perfect crystal, which gains 0.97 eV with its self-interaction avoided. So it may belong or pass to the host, and that charge may not be stable. In our tests on oxides of Zn, Cd or main-group metals, DD-RSH-CAM's gap was usually wider than the measured one, in nine of them by 0.7 eV on average. So this gap may be too wide, and levels may lie nearer one edge or both than is given."]}, "run_times": ["HSE06 single point, with a search for lower states, in our DFT code, 2 runs (66 atoms): 251 to 1,921 s each on 8 vCPUs (AMD EPYC, Intel Xeon).", "HSE06 relaxation, with a search for lower states, in our DFT code, 11 runs (66 atoms): 174 to 1,633 s each on 8 vCPUs (AMD EPYC, Intel Xeon).", "HSE06 band edges of the host in our DFT code (6 atoms): 12 s on 16 vCPUs (AMD EPYC).", "HSE06 relaxation of the host's own cell in our DFT code (6 atoms): 43 s on 8 vCPUs (AMD EPYC).", "HSE06 band edges of the host in our DFT code (6 atoms): 22 s on 8 vCPUs (AMD EPYC).", "DD-RSH-CAM single point, with a search for lower states, in our DFT code, 2 runs (66 atoms): 415 to 2,767 s each on 8 vCPUs (AMD EPYC, Intel Xeon).", "DD-RSH-CAM relaxation, with a search for lower states, in our DFT code, 11 runs (66 atoms): 368 to 3,235 s each on 8 vCPUs (AMD EPYC, Intel Xeon).", "DD-RSH-CAM band edges of the host in our DFT code (6 atoms): 27 s on 16 vCPUs (AMD EPYC).", "DD-RSH-CAM relaxation of the host's own cell in our DFT code (6 atoms): 59 s on 8 vCPUs (AMD EPYC).", "DD-RSH-CAM band edges of the host in our DFT code (6 atoms): 104 s on 8 vCPUs (Intel Xeon).", "HSE06 single point of a reference in our DFT code, 2 runs (2 atoms): 10 to 57 s each on 8 vCPUs (AMD EPYC).", "r²SCAN single point, with a search for lower states, in our DFT code, 7 runs (66 atoms): 31 to 126 s each on 8 vCPUs (AMD EPYC, Intel Xeon).", "r²SCAN single point of a reference in our DFT code, 2 runs (2 atoms): 6 to 12 s each on 8 vCPUs (AMD EPYC).", "G₀W₀ of the host in our DFT code (6 atoms): 42 s on 16 vCPUs (AMD EPYC).", "G₀W₀ of a doped supercell in our DFT code, 5 runs (66 atoms): 70 to 236 s each on 16 vCPUs (AMD EPYC, Intel Xeon)."]}